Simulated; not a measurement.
{"formula": "LaIrF7", "space_group": "P2_1/c", "property": "relaxed structure and formation energy", "method": {"name": "r²SCAN", "program": "Our DFT code, and our DFT code for spin–orbit coupling, in r²SCAN's locally collinear form", "known_error": "On oxides and halides in our tests, it missed measured formation enthalpies by 0.07 eV per atom and volumes by 1% on average. Its competing phases and elements may have used one too. Put on one zero, their energies agreed within 0.13 meV per atom in nine of ten, but about one magnetic run in fifty ended in another state."}, "notes": ["A learned potential took the relaxation's first steps, and DFT finished it. No distortion of lower symmetry was looked for, except any that an order of spins or orbitals brings, so the crystal may be unstable against one.", "The values with spin–orbit coupling rest on a further run, with no atom moved and the spins started along c. All the others leave it out. In our tests on six compounds, our DFT code and VASP differed by 0.01 eV per atom on average in the coupling's effect on the formation energy.", "The hull is built from a list of measured and predicted phases of these elements, in the same method. Most of those were relaxed by a learned potential and then loosely by DFT, which in a few left the potential's cell as it was.", "In our tests the cohesive energies of 22 transition metals missed by 0.4 eV per atom on average, and a compound carries its elements' errors in proportion.", "A label such as F1 counts that element's sites, in the structure's order.", "The formation energy is relative to double hcp La, fcc Ir and F₂ molecules.", "Our list of phases has no other structure of this formula, so none was compared.", "The magnetic orders were compared without spin–orbit coupling, which is strong on Ir, and can change which is lowest.", "r²SCAN can choose the wrong magnetic order, or give one to a crystal that really has none."], "caution": "Some of these results are doubtful; see the notes after them.", "structure": {"cell": {"a": 9.299, "b": 5.6, "c": 12.555, "beta": 118.55}, "sites": [["La", "4e", 0.1906, 0.2463, 0.2663], ["Ir", "4e", 0.2725, 0.7454, 0.0429], ["F", "4e", 0.0379, 0.7424, 0.9513], ["F", "4e", 0.0395, 0.6046, 0.7323], ["F", "4e", 0.2575, 0.5566, 0.1699], ["F", "4e", 0.2683, 0.0301, 0.1267], ["F", "4e", 0.2901, 0.5617, 0.4178], ["F", "4e", 0.2814, 0.0433, 0.4625], ["F", "4e", 0.4927, 0.2342, 0.3639]], "relaxed_in": "r²SCAN", "before_relaxation": {"source": "a guess, made by putting other elements into another crystal's structure, and relaxing or resizing it with learned potentials", "space_group": "P2_1/c", "cell": {"a": 9.294, "b": 5.634, "c": 12.448, "beta": 118.53}, "sites": [["La", "4e", 0.187, 0.2377, 0.2618], ["Ir", "4e", 0.2742, 0.7409, 0.0412], ["F", "4e", 0.0362, 0.7289, 0.9509], ["F", "4e", 0.0395, 0.615, 0.7285], ["F", "4e", 0.2672, 0.5554, 0.1706], ["F", "4e", 0.2692, 0.0263, 0.1274], ["F", "4e", 0.2824, 0.5694, 0.4132], ["F", "4e", 0.2834, 0.0495, 0.4596], ["F", "4e", 0.4885, 0.2399, 0.3662]]}}, "values": {"formation_energy_eV_per_atom": -2.914, "energy_above_hull_meV_per_atom": 0, "cohesive_energy_eV_per_atom": 4.83, "band_gap_eV": 0.62, "gap_is_direct": true, "least_direct_gap_eV": 0.62, "density_g_per_cm3": 5.37, "volume_Å3_per_atom": 15.95, "magnetic_order": "antiferromagnetic", "kind_of_order_is_decided_in_this_method": false, "net_moment_μB_per_formula_unit": 0.0, "formation_energy_with_spin_orbit_eV_per_atom": -2.949, "band_gap_with_spin_orbit_eV": 0.75, "dimensions_of_bonding": 3, "is_polar": false, "nearest_neighbours_Å": {"Ir–F": 1.92, "La–F": 2.31}, "neighbours": {"La": "8 F at 2.31 to 2.54 Å", "Ir": "6 F at 1.92 to 1.98 Å [IrF₆ octahedron]", "F1, F3, F4, F5, F6 and F7": "1 Ir at 1.92 to 1.98 Å and 1 La at 2.36 to 2.54 Å", "F2": "2 La at 2.31 and 2.33 Å (142° apart)"}, "lowest_mixture_of_other_formulas": [{"formula": "LaF3", "space_group": "P-3c1", "share_of_atoms": 0.444, "formation_energy_eV_per_atom": -4.508, "structure_is_from": "the Materials Project"}, {"formula": "IrF3", "space_group": "R-3c", "share_of_atoms": 0.296, "formation_energy_eV_per_atom": -1.534, "structure_is_from": "the Materials Project"}, {"formula": "IrF6", "space_group": "Pnma", "share_of_atoms": 0.259, "formation_energy_eV_per_atom": -1.634, "structure_is_from": "the Materials Project"}], "energy_above_that_mixture_meV_per_atom": -32}, "notes_on_the_results": {"notes": ["Through its 8 F, La shares corners with 2 La and 6 Ir. Through its 6 F, Ir shares corners with 6 La.", "The relaxed crystal is itself among the listed phases, one built by analogy with a form of PrPtF₇.", "The magnetic order is undecided, since the lowest states are too close to rank with confidence.", "The gap depends on the order: in r²SCAN and on the same k-points, another state, with a net moment of 0.5 μB per formula unit, has a gap that is 0.11 eV narrower.", "The band gap is direct, at the zone-boundary point k = (0.5, 0.5, 0). The conduction bands are as low at the zone-boundary point k = (0, 0, 0.5), to within 0.01 eV. Here k is in the reciprocal axes of the conventional cell.", "Without a U, the gap in r²SCAN of a compound with moments on an open d shell can be several times too narrow.", "Spin–orbit coupling takes its largest spin moment from 0.51 to 0.05 μB.", "The two runs' gaps are 0.78 eV with the coupling and 0.65 eV without it, and the gap that is given adds that change to the ground state's own. With the coupling, single spins ended up to 28° from their starting order and axis, so its changes include that.", "With spin–orbit coupling, Ir's spin density can point many ways within each atom, and r²SCAN has no unique form for that. The run with it takes the locally collinear form, which follows the spin's direction at each point. The gap and Ir's spin can depend strongly on that choice, and on the code. The projected form, which is our DFT code's default and takes only the spin along one axis, tends to give narrower gaps, and the multicollinear form wider ones. None is known to be the most accurate. We haven't tested this form's energies or densities of states against another code."]}, "run_times": {"relaxation_and_ground_state": ["The learned potential PET-MAD, first guess at the structure, which DFT may not use (36 atoms): 14 s on 4 vCPUs (AMD EPYC).", "Our DFT code, r²SCAN single point, 22 runs: from 13 s (36 atoms, 36 k-points, light settings) to 1.7 min (36 atoms, 72 k-points, spin-polarised) on 16 vCPUs (AMD EPYC), summing to 13 min.", "Our DFT code, r²SCAN relaxation (36 atoms, 36 k-points, spin-polarised, 13 steps): 1.9 min on 16 vCPUs (AMD EPYC).", "Our DFT code, r²SCAN single point with band energies, 2 runs (36 atoms, 72 k-points, spin-polarised): 90 s (bands at 22 k-points) and 93 s (bands at 97 k-points) on 16 vCPUs (AMD EPYC).", "Our DFT code, r²SCAN single point with band energies (36 atoms, 24 k-points, bands at 13 k-points, spin-polarised): 49 s on 16 vCPUs (Intel Xeon).", "Our DFT code, r²SCAN+SOC single point with band energies (36 atoms, 24 k-points, bands at 13 k-points, with a search for the band edges over many further k-points): 7.3 min on 16 vCPUs (Intel Xeon).", "Together these used 7.0 vCPU-hours."]}}